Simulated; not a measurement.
{"formula": "Mn5Sn7", "space_group": "I4mm", "property": "electric field gradients and quadrupole couplings", "method": {"name": "r²SCAN", "program": "dft", "known_error": "In our tests on 74 crystals, none a known magnet or with a U, 83 quadrupole couplings lay typically 10% from the measured ones, but small ones can be far off, and in four salts with nearly degenerate d orbitals Fe's Mössbauer splittings were mostly 1.6 to 3 times too large."}, "notes": ["The gradients are for atoms at rest. Vzz is the tensor's principal value of largest size. A coupling is the size of eQVzz/h, for the isotope's tabulated quadrupole moment Q (Stone, IAEA, INDC(NDS)-0833, 2021). A site's number counts its element's sites in the structure's order.", "Spin–orbit coupling is left out, which can move the gradients at and beside Sn. In our tests it moved some heavy elements' by next to nothing, and Bi's in Bi₂Se₃ by over half.", "The gradients are those of the magnetic state, whose order, uneven filling of the orbitals or slight distortion can give a site a gradient or an asymmetry that the structure's symmetry forbids. Where it makes a site's atoms differ, the largest is given. An NQR line leaves out the hyperfine field of that order, which would split it.", "The remaining notes are on the crystal's structure and ground state.", "r²SCAN puts grey tin, the reference for Sn, about 0.1 eV per atom too far below white tin, the metal (against the real difference in Mehl et al., arXiv:2010.07168). So a metal's formation energy can be about 0.1 eV too high for each Sn atom, as our fit to measured intermetallics also finds, with a wide scatter. That changes its energy above the hull only where elemental Sn is a competing phase.", "A non-collinear magnetic order, of which none was calculated, may be lower.", "r²SCAN can give a metal moments that are too large, or that the real one lacks, and can choose the wrong order.", "r²SCAN's large moments on Mn made several metals' volumes over 5% too large in our tests."], "caution": "Some of these results are doubtful; see the notes after them.", "values": {"sites": {"Mn1": {"Vzz_1e21_V_per_m2": 0.38, "asymmetry": 0.0, "Vzz_axis": "along c (towards a neighbouring Sn)", "isotope": "55Mn", "quadrupole_coupling_size_MHz": 3.04, "highest_NQR_line_MHz": 0.911}, "Mn2": {"Vzz_1e21_V_per_m2": 2.57, "asymmetry": 0.42, "Vzz_axis": "at 69° to its shortest bond (to Sn)", "isotope": "55Mn", "quadrupole_coupling_size_MHz": 20.5, "highest_NQR_line_MHz": 5.95}, "Sn1": {"Vzz_1e21_V_per_m2": -17.1, "asymmetry": 0.0}, "Sn2": {"Vzz_1e21_V_per_m2": -3.92, "asymmetry": 0.23}, "Sn3": {"Vzz_1e21_V_per_m2": -21.4, "asymmetry": 0.21}}}, "structure": {"cell": {"a": 8.767, "c": 6.633}, "sites": [["Mn", "2a", 0, 0, 0], ["Mn", "8d", 0.2267, 0, 0.2991], ["Sn", "2a", 0, 0, 0.5994], ["Sn", "4b", 0, 0.5, 0.043], ["Sn", "8c", 0.2157, 0.2157, 0.9664]], "relaxed_in": "r²SCAN", "starting_structure": "a calculated one from the Alexandria database"}, "ground_state": {"method": "r²SCAN", "program": "dft", "energy_above_hull_meV_per_atom": 79, "magnetic_order": "ferrimagnetic", "kind_of_order_is_decided_in_this_method": false}, "notes_on_the_results": {"notes": ["At Mn1, a coarser mesh of k-points changes the gradient by 12%.", "By Löwdin's projections, Mn1's d orbitals hold 5.76 electrons, and dxy + dx²−y² − (dxz + dyz)/2 − dz² is +0.06, with z along the axis of Vzz; Mn2's d orbitals hold 5.69 electrons, and dxy + dx²−y² − (dxz + dyz)/2 − dz² is +0.12, with z along the axis of Vzz. These counts move charge from anions to cations, so they compare only between sites with like neighbours, and to about 0.03 electron. A positive imbalance makes Vzz more positive, but uneven p orbitals, which aren't counted, often outweigh it.", "At Sn1, Sn2 and Sn3, a coarser mesh of k-points may change the gradient by up to a quarter, or by 0.04 × 10²¹ V/m² where it is small.", "The remaining notes are on the crystal's structure and ground state.", "The magnetic order is undecided, since the lowest states are too close to rank with confidence."]}, "run_times": {"this_property": ["r²SCAN single point with electric field gradients, 2 runs (12 atoms, spin-polarised): 46 s (320 k-points) and 67 s (720 k-points) on 16 vCPUs (AMD EPYC).", "r²SCAN single point (12 atoms, 320 k-points, spin-polarised): 52 s on 16 vCPUs (AMD EPYC).", "Together these used 44 vCPU-minutes."]}}